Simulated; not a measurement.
{"material": "amorphous La₉₂Hf₈ oxynitride with 8% N", "nominal_atomic_percent": {"Hf": 3.22, "La": 37.09, "N": 4.78, "O": 54.91}, "how_its_cells_were_made": "The learned potential PET-MAD-S 1.6 cooled 6 melts of about 99 atoms (starting temperature 3800 to 4300 K) at 89 to 760 K/ps, with its pressure corrected to DFT's, to 45% of their starting temperature, and then to 300 K in a few ps. VASP, in r²SCAN+rVV10 without spin, then relaxed each glass's atoms and volume at 0 K. Springs kept the hot anions from pairing. So fast a quench leaves more disorder than a real glass has, and the composition may really crystallise or unmix.", "cell": "Number 3 of 6. One cell's values scatter about the glass's.", "atoms_in_the_cell": {"Hf": 3, "La": 37, "N": 5, "O": 54}, "structure": {"method": "A learned potential's quench, last relaxed in r²SCAN+rVV10 by our DFT code.", "cubic_cell_side_angstrom": 11.844, "positions_angstrom": {"Hf": [[2.33, 3.57, 2.14], [5.01, 10.04, 11.15], [3.73, 0.22, 8.05]], "La": [[3.72, 2.55, 10.47], [7.52, 1.93, 5.52], [4.21, 6.07, 4.96], [7.59, 8.76, 5.38], [6.11, 3.48, 2.38], [2.36, 9.52, 5.58], [11.81, 3.9, 4.88], [4.39, 8.06, 8.23], [6.2, 4.28, 8.24], [10.93, 9.71, 2.65], [3.61, 5.91, 11.5], [11.06, 7.8, 6.0], [6.05, 7.73, 2.16], [9.91, 4.98, 8.08], [5.15, 11.18, 4.96], [4.15, 0.54, 1.75], [8.61, 7.98, 8.93], [2.61, 9.27, 1.85], [0.92, 1.81, 7.62], [6.91, 1.1, 11.29], [9.3, 10.08, 11.67], [6.95, 11.09, 8.12], [1.35, 0.67, 3.99], [0.19, 3.92, 11.12], [7.74, 4.68, 11.34], [3.83, 2.65, 5.74], [9.54, 6.58, 1.61], [9.68, 1.44, 9.38], [0.8, 0.16, 11.81], [1.75, 5.58, 8.07], [10.07, 11.35, 6.18], [8.12, 5.27, 4.76], [1.08, 6.58, 2.96], [9.94, 2.3, 1.8], [0.69, 10.15, 8.72], [7.64, 11.13, 2.67], [0.03, 7.63, 10.79]], "N": [[2.77, 0.47, 6.17], [9.73, 11.68, 1.67], [11.61, 10.07, 10.94], [7.3, 5.68, 1.73], [6.15, 10.91, 0.64]], "O": [[2.57, 7.24, 9.69], [2.24, 2.21, 0.54], [8.74, 3.09, 3.85], [3.11, 10.07, 8.02], [3.26, 10.82, 0.15], [4.01, 2.39, 8.16], [11.22, 0.12, 8.21], [5.95, 1.03, 3.39], [11.61, 5.53, 6.6], [1.52, 5.16, 0.99], [11.68, 5.64, 9.59], [3.29, 10.73, 3.52], [8.57, 0.91, 7.36], [11.02, 1.81, 11.43], [8.58, 8.78, 1.93], [7.83, 2.64, 0.91], [6.18, 9.54, 3.6], [0.88, 8.69, 3.95], [4.45, 8.25, 0.31], [0.3, 9.97, 6.38], [6.36, 6.81, 4.46], [9.82, 9.39, 4.67], [2.63, 7.39, 6.4], [0.99, 11.12, 2.12], [8.17, 3.98, 6.7], [5.15, 2.1, 0.5], [11.57, 1.51, 5.49], [7.66, 2.84, 9.75], [3.14, 2.07, 3.38], [10.69, 5.96, 3.77], [6.14, 9.05, 9.64], [1.85, 3.64, 6.44], [10.02, 4.62, 0.36], [5.62, 9.46, 6.6], [7.75, 11.4, 5.07], [5.09, 11.75, 9.75], [7.85, 5.78, 9.15], [11.03, 8.15, 8.44], [3.53, 7.48, 3.15], [2.12, 4.72, 3.9], [5.78, 3.86, 4.89], [4.73, 5.83, 7.33], [9.51, 7.69, 11.12], [0.42, 2.74, 2.79], [11.17, 3.11, 8.73], [2.34, 4.31, 10.05], [5.27, 4.64, 10.47], [2.17, 0.63, 9.33], [11.82, 7.87, 1.35], [8.33, 11.41, 10.07], [4.09, 4.47, 1.69], [5.55, 0.73, 6.82], [8.89, 6.9, 6.47], [8.64, 9.7, 7.36]]}}, "density": {"method": "The volume that VASP's r²SCAN+rVV10 gave after the learned potential's quench.", "known_error": "It was 4% from the measured density (root mean square) in 45 oxide glasses and dense films.", "g_per_cm3": 6.6}, "thermal_conductivity": {"method": "Calculated by the harmonic theory of Allen and Feldman, in r²SCAN+rVV10 without spin, by our plane-wave PAW DFT code. That relaxed the cell's atoms again at its volume, to 0.003 eV/Å, and found its force constants by perturbation theory, at 500 eV and Γ. They were interpolated to 4×4×4 wavevectors, with the long-ranged forces of the Born charges. A mode's diffusivity sums its couplings to the others by the heat flux, and we gave that sum's delta function a Gaussian's standard deviation of 0.79 meV, which is four spacings of the lower half of the modes. The modes have Bose–Einstein statistics, and the structure is frozen at every temperature. Anharmonicity, the long free paths of sound waves, any electrons' heat and a film's interfaces are left out.", "known_error": "It usually reads low, and it failed its check on films. For about 55 bulk oxide glasses at room temperature, it gave a median 0.8 of the measured value, and 0.65 to 1.1 for eight in ten. About a quarter of those were measured as diffusivities, which we multiplied by our own heat capacities. For 19 oxide and nitride films the median was 0.8 too, but that range was 0.5 to 1.6, and it predicted the changes between one laboratory's films no better than assuming none. In–Zn and In–Ga–Zn oxides read 0.45 to 0.75, and no oxide of Hf or Zr could be checked. Other temperatures are nearly unchecked, and the cold values can be much lower still, as Si₃N₄'s was at 100 K.", "at_300_k_w_per_m_k": 0.768, "along_x_y_and_z_at_300_k_w_per_m_k": [0.757, 0.775, 0.773], "by_temperature_w_per_m_k": {"100 K": 0.466, "150 K": 0.602, "200 K": 0.685, "250 K": 0.736, "300 K": 0.768, "400 K": 0.806, "500 K": 0.825, "600 K": 0.836}}, "dielectric_response": {"method": "Perturbation theory in r²SCAN+rVV10 by our DFT code, on a shifted 2×2×2 mesh, with the ions' part from the harmonic modes at Γ. One soft mode can dominate that part in a cell.", "known_error": "These weren't themselves checked against measurements. In 356 oxide cells both constants were a median 2% above those of a method in VASP, whose static constant erred by about 25% against measured oxides. That one was 1.6 to 1.8 times too high for five of nine films with much La or Zr, and only 0.4 to 0.6 of the four highest measured constants, those of Nb₂O₅, SrTa₂O₆, LaLuO₃ and a bismuth borate.", "electronic_dielectric_constant": 4.72, "static_dielectric_constant": 34.4, "mean_born_charges_e": {"Hf": 4.65, "La": 4.08, "N": -3.35, "O": -2.75}}, "notes_on_the_results": {"remarks": ["3 of the 6 melts showed Bragg peaks at first, and ended amorphous only when cooled again, faster."]}, "run_times": ["r²SCAN+rVV10 relaxation, perturbation theory with a field and Allen–Feldman sums in our DFT code (99 atoms): 743 s on 16 vCPUs (AMD EPYC)."]}